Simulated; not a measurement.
{"material": "amorphous Si₃₃S₆₇", "family": "infrared chalcogenide glasses", "design": {"base": "S", "second": "Si", "second_percent": 33, "third": null, "third_percent": 0, "fourth": null, "fourth_percent": 0}, "nominal_atomic_percent": {"S": 67.0, "Si": 33.0}, "method": "One cell of this glass, which learned potentials quenched from the melt and DFT then relaxed. One cell's values scatter about the glass's. The melts were cooled under a load, which was chosen to bring six trial glasses near their measured densities. So fast a quench leaves more disorder than a real glass has, and the composition may really crystallise or unmix. VASP then calculated the cells in r²SCAN+rVV10 at one k-point, without spin. A learned potential proposes how the ions follow a strain or a field, and directions in which it slides are pinned. That can leave one cell's modulus a fifth too high. The moduli are Voigt's averages, an upper bound. Neighbours are counted within 0.4 Å of the sum of their covalent radii but not across four-membered rings, and their means are over the atoms. The mean bond length averages each kind of bond's median. The formation energy is from the elements' crystals and molecules, with no correction. The electrons' responses are plain r²SCAN's. The spectrum is of independent electrons on a finer mesh, with the empty bands raised by HSE06's shift. Tauc's line is fitted where α is 100,000 to 400,000 per cm. The index is at 1550 nm, from that spectrum alone. The index leaves out the defects' absorption, below the Tauc gap or under 0.25 eV in r²SCAN. A nearly gapless cell's index can be a fifth from the others'.", "check_against_measurements": {"summary": "Against measurements on chalcogenide films and glasses, this method's mean error, and its root-mean-square error in a change, were: density 3% low and 4% (32 cases, and 1 with no value); Young's modulus 14% low and 20% (32 cases); index 7% high and 11% (18 cases); dielectric constant κ 4% high and 24% (8 cases, and 2 with no value); Tauc gap 22% low and 29% (27 cases). Over amorphous materials of all sorts, they were 1% high and 2% for 50 bond lengths, and 1% high and 13% for 53 coordination numbers. Between like materials the Tauc gap did no better than predicting no change. There were too few cases to judge dielectric constant κ. No formation energy or thermal conductivity was compared.", "properties": {"density": {"bar": "met", "least_change_taken_as_resolved": "10%"}, "Young's modulus": {"bar": "missed, with an error in a change of 20%, against a bar of 13% and 44% for predicting no change", "least_change_taken_as_resolved": "22%"}, "refractive index": {"bar": "missed, with an error in a change of 11%, against a bar of 3.5% and 22% for predicting no change", "least_change_taken_as_resolved": "13%"}, "mean bond length": {"bar": "missed, with an error in a change of 2.7% among films, against a bar of 2% and 22% for predicting no change", "least_change_taken_as_resolved": "4%"}, "mean coordination number": {"bar": "missed, with an error in a change of 13% (15% among films), against a bar of 10% and 69% for predicting no change", "least_change_taken_as_resolved": "17%"}}, "failed": {"Tauc gap, between like materials": "an error in a change of 29%, against a bar of 9% and 24% for predicting no change"}}, "atoms_in_the_cell": {"S": 67, "Si": 33}, "density_g_per_cm3": 1.76, "mean_coordination": 2.66, "mean_bond_length_angstrom": 2.137, "formation_energy_ev_per_atom": -0.603, "failures": ["It gave no elastic constants. They came out unstable, which this method's noise can cause."], "structure_from_the_learned_potential": {"cubic_cell_side_angstrom": 14.077, "positions_angstrom": {"S": [[11.718, 11.65, 0.604], [2.314, 4.264, 2.333], [7.937, 4.085, 9.439], [11.022, 3.652, 6.804], [0.429, 13.429, 2.408], [12.937, 7.219, 5.498], [10.038, 5.996, 4.296], [4.553, 7.147, 2.17], [10.592, 10.787, 4.887], [6.286, 2.907, 9.227], [11.071, 13.707, 2.942], [4.1, 14.06, 2.768], [10.108, 2.846, 3.472], [13.089, 1.744, 4.733], [0.609, 8.362, 10.967], [8.966, 9.376, 12.946], [1.897, 2.554, 12.728], [13.649, 8.185, 0.08], [1.763, 7.529, 3.962], [1.884, 7.144, 7.45], [12.978, 5.579, 2.247], [7.788, 3.83, 6.054], [10.696, 8.424, 1.88], [13.557, 5.112, 12.217], [4.229, 9.087, 6.194], [3.529, 0.953, 9.847], [13.433, 12.451, 5.712], [11.087, 8.271, 10.424], [4.777, 2.394, 5.182], [5.774, 13.252, 5.848], [12.306, 0.579, 12.872], [7.303, 1.334, 3.423], [9.928, 0.167, 5.95], [11.705, 11.973, 11.152], [6.56, 4.543, 2.841], [10.759, 6.223, 13.563], [2.364, 11.69, 4.951], [4.22, 5.641, 5.2], [0.501, 4.159, 6.417], [4.051, 8.455, 9.911], [1.956, 0.739, 6.606], [4.042, 11.781, 11.618], [7.268, 1.062, 9.019], [8.888, 14.023, 12.066], [6.842, 10.13, 10.086], [3.24, 11.251, 0.971], [14.025, 10.263, 2.762], [8.573, 3.352, 11.287], [7.23, 10.401, 6.419], [0.311, 1.253, 9.751], [9.991, 11.235, 8.399], [6.255, 12.409, 0.415], [13.112, 9.508, 8.183], [1.624, 12.219, 8.504], [6.915, 6.839, 11.249], [6.753, 7.146, 7.893], [9.97, 8.25, 7.075], [10.74, 1.017, 9.621], [0.549, 11.931, 13.378], [7.538, 7.008, 0.556], [2.214, 4.29, 10.012], [8.111, 12.223, 3.33], [13.105, 5.973, 8.828], [5.296, 10.644, 3.426], [5.216, 9.144, 13.104], [7.159, 7.586, 4.533], [2.406, 6.251, 13.0]], "Si": [[11.068, 1.19, 4.393], [0.485, 11.954, 3.959], [4.734, 11.292, 13.587], [11.037, 9.352, 8.608], [2.002, 2.252, 10.609], [6.614, 11.71, 4.69], [12.085, 7.028, 0.986], [9.894, 12.783, 4.413], [6.651, 3.103, 4.416], [12.722, 3.714, 5.46], [4.82, 12.213, 2.053], [2.936, 5.966, 3.043], [5.491, 0.628, 4.267], [13.743, 11.778, 1.272], [1.333, 12.781, 6.459], [10.931, 13.957, 11.398], [5.688, 6.264, 3.693], [9.529, 7.774, 0.237], [1.868, 0.268, 8.686], [13.082, 7.938, 9.644], [9.721, 4.087, 5.172], [4.952, 9.973, 11.048], [12.165, 5.643, 4.236], [0.417, 6.978, 12.613], [6.175, 8.11, 9.689], [9.517, 10.228, 6.589], [2.974, 7.387, 5.667], [1.556, 4.548, 12.032], [7.241, 8.169, 12.896], [0.015, 6.156, 6.941], [6.213, 8.39, 6.236], [8.811, 1.375, 10.489], [12.625, 12.541, 12.976]]}}, "structure_relaxed_by_dft": {"cubic_cell_side_angstrom": 14.262, "positions_angstrom": {"S": [[11.947, 11.759, 0.749], [2.288, 4.835, 2.299], [8.231, 4.115, 9.557], [11.125, 3.652, 6.808], [0.549, 13.512, 2.42], [13.107, 7.325, 5.623], [10.147, 6.147, 4.463], [4.704, 7.582, 2.542], [10.884, 11.195, 4.678], [6.685, 2.831, 9.299], [11.349, 14.14, 2.751], [4.318, 14.186, 2.576], [10.289, 3.067, 3.423], [13.283, 1.934, 4.657], [0.411, 8.459, 11.14], [8.877, 9.041, 12.961], [1.639, 2.616, 12.757], [13.536, 8.259, 14.238], [1.827, 7.894, 4.223], [1.847, 7.194, 7.644], [13.15, 5.861, 2.399], [7.891, 3.788, 6.031], [10.662, 8.511, 1.814], [13.522, 5.193, 12.242], [4.322, 9.184, 6.545], [3.47, 1.093, 9.936], [13.71, 12.672, 5.722], [11.164, 8.496, 10.244], [4.794, 2.535, 4.961], [5.998, 13.782, 5.687], [12.643, 0.362, 12.986], [7.363, 1.63, 3.177], [10.156, 0.315, 5.755], [11.801, 11.889, 11.481], [6.532, 4.89, 2.968], [10.8, 6.075, 13.932], [2.482, 11.905, 5.021], [4.116, 5.817, 5.295], [0.427, 4.248, 6.508], [3.744, 8.177, 10.433], [2.027, 0.798, 6.616], [4.111, 11.565, 11.93], [7.763, 1.076, 8.949], [9.185, 14.253, 12.225], [6.645, 9.589, 10.255], [3.399, 11.209, 1.175], [0.015, 10.373, 2.874], [9.03, 3.29, 11.291], [7.777, 11.349, 6.506], [0.276, 1.431, 9.656], [10.648, 11.623, 8.252], [6.4, 12.239, 0.429], [13.453, 9.543, 8.186], [1.61, 12.523, 8.568], [6.56, 6.437, 11.729], [6.007, 6.518, 8.289], [10.145, 8.726, 6.894], [11.115, 0.73, 9.722], [0.567, 11.872, 13.638], [7.573, 6.872, 0.703], [2.144, 4.443, 10.152], [8.328, 12.713, 3.157], [13.232, 6.052, 8.922], [5.631, 10.916, 3.687], [5.182, 8.96, 13.475], [7.202, 7.606, 5.16], [2.129, 6.276, 13.224]], "Si": [[11.273, 1.372, 4.251], [0.604, 12.09, 4.018], [4.828, 11.124, 13.901], [11.33, 9.613, 8.436], [1.913, 2.382, 10.644], [7.012, 12.188, 4.718], [12.085, 7.093, 1.049], [10.15, 13.143, 4.182], [6.697, 3.294, 4.321], [12.851, 3.83, 5.521], [5.031, 12.232, 2.143], [3.017, 6.38, 3.256], [5.613, 0.799, 4.05], [13.988, 11.85, 1.365], [1.412, 13.016, 6.493], [11.199, 13.947, 11.569], [5.779, 6.578, 4.058], [9.506, 7.655, 0.249], [1.868, 0.384, 8.7], [13.187, 8.045, 9.676], [9.813, 4.171, 5.191], [4.855, 9.666, 11.369], [12.269, 5.803, 4.358], [0.183, 7.037, 12.744], [5.803, 7.581, 10.043], [9.82, 10.772, 6.466], [3.041, 7.659, 5.933], [1.343, 4.636, 12.127], [7.13, 7.878, 13.173], [0.012, 6.26, 7.063], [6.394, 8.46, 7.075], [9.21, 1.29, 10.529], [12.833, 12.511, 13.229]]}}, "run_times": ["melt and quench on a learned NEP in LAMMPS, and an anneal on PET-MAD-S 1.6, 6 runs (100 atoms): 929 to 1,123 s each on 4 vCPUs (AMD EPYC).", "r²SCAN+rVV10 relaxation in VASP, 6 runs (100 atoms): 242 to 3,933 s each on 16 vCPUs (AMD EPYC, Intel Xeon).", "r²SCAN response to a field in VASP, 4 runs (100 atoms): 1,029 to 2,267 s each on 16 vCPUs (AMD EPYC, Intel Xeon).", "r²SCAN+rVV10 force constants in VASP, 4 runs (100 atoms): 466 to 846 s each on 16 vCPUs (AMD EPYC, Intel Xeon).", "r²SCAN+rVV10 elastic constants in VASP, 5 runs (100 atoms): 807 to 1,679 s each on 16 vCPUs (AMD EPYC).", "HSE06 levels in VASP, 4 runs (100 atoms): 115 to 170 s each on 16 vCPUs (AMD EPYC).", "r²SCAN optical spectrum in VASP, 4 runs (100 atoms): 466 to 582 s each on 16 vCPUs (AMD EPYC, Intel Xeon).", "r²SCAN+rVV10 elastic constants in VASP, with no result: 1,084 s on 16 vCPUs (Intel Xeon)."]}